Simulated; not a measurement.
{"step": "CHCCCH2CHCO* → CHCCCH2CHC* + O*", "face": "Rh(211)", "about": "Part of a network of reactions for the thermal atomic layer deposition of Rh on itself. The slab was cut from the crystal at rev-vdW-DF2's lattice (a = 3.811 Å), and is 8.4 Å thick, with its lowest 50% of atoms held. It has (111) terraces three atoms wide, between (100) steps. In rev-vdW-DF2's tests of this slab with Cl, CO and an adatom, a finer k-mesh than the energies' moved an energy of adsorption by up to 0.02 eV (1.3%), a wider cell (where the site was the same) by 0.006 eV (0.4%), and more held layers by 0.03 eV (1.7%), where the percentages are of those energies' mean size. The clean slab has no moment in rev-vdW-DF2, but r²SCAN+rVV10 has a magnetic state that is 2 meV an atom lower, which isn't used.", "method": "Plane-wave PAW DFT in our DFT code. rev-vdW-DF2 made the structures and vibrations, from starts that learned potentials proposed, and r²SCAN+rVV10, optB88-vdW and RPBE are single points on those structures. optB88-vdW is close kin to rev-vdW-DF2, so their agreement shows little, and RPBE has no dispersion, so it binds large fragments too weakly. A star marks what is adsorbed. Each fragment is alone in its cell on a clean face, where a film that grows is crowded and rough. Energies are electronic, with no zero-point energy unless they say so. The slab is Rh72, with its lowest 36 atoms held, in a cell of 1.07 nm² by 25 Å, with a dipole correction. Its k-mesh is 2×2 shifted for structures and 3×3 for energies, which are extrapolated from a Gaussian smearing of 0.2 eV. Each energy had a search for lower electronic states. rev-vdW-DF2's also tested for a magnet, and the other methods have spin only where it found one. Wavenumbers are with the slab held still, so by the reduced mass the stretch of a bond to one of its atoms is too low, by up to about half where that atom is much the lighter. Reactants and products are each at their lowest found, and apart, from runs that aren't among those timed here. Atoms count as bonded within 1.22 times the sum of their covalent radii plus 0.1 Å, and hollows of different stacking aren't told apart.", "search": "The learned potential PET-MAD began 18 scans and 40 guesses with the bonds half made, and refined the lowest, which it also tried at 24 other places. Another learned potential climbed from 32 copies of the lowest tops. DFT tried 2 of the lowest paths, and a lower one may exist. Moves between sites and conformers are taken to be faster than the step. One calculator jumped between all these structures, which is the likely cause of any warning on its trajectory's energy.", "known_errors": ["Against 15 barriers of small molecules on Ru, Rh, Ir and NiAl, derived from measurements (three are those of functionals that match molecular beams, one of them RPBE), the mean absolute error was 0.41 eV (46% of the mean size) in rev-vdW-DF2, 0.50 (55%) in r²SCAN+rVV10, 0.35 (39%) in optB88-vdW and 0.16 (18%) in RPBE. On average rev-vdW-DF2 put the 7 from the gas 0.56 eV (77%) too low, the 5 splittings on the surface 0.29 eV (31%) too low and the 3 recombinations 0.28 eV (22%) too high. In rev-vdW-DF2, 29 differences between them of over 0.2 eV (0.87 on average) were 58% off, and 86% had the right sign. So rev-vdW-DF2 missed our pass mark (0.2 eV and 25%, with differences under 50% off and 85% right in sign). RPBE met it. Trends between faces are barely tested. No measured case had a halogen, a precursor or a large ligand, or was on Mo or a silicide.", "A random 162 steps were searched again on PET-MAD alone, about three times as hard and from another seed. In rev-vdW-DF2 its top was over 0.1 eV lower (about 14% of a typical barrier) in 24, and that much higher in 11. Only 10 of the lower ones were converged saddles that lead to the products, and those were at most 0.5 eV lower.", "As a test of the program alone, VASP made r²SCAN+rVV10 single points on the same structures for 1099 steps of smaller fragments without spin. Its barriers differed from our DFT code's by a mean 0.004 eV (0.6% of their mean size), and by at most 0.03."], "outcome": "The top is a saddle that was converged on DFT's forces, with a negative curvature along its mode. DFT relaxations from its two sides gave the structures before and after it. Those could stop at 0.05 eV/Å, so either may be a shelf and no true minimum.", "top_above_the_reactants_eV": {"rev-vdW-DF2": 0.9, "r²SCAN+rVV10": 0.78, "optB88-vdW": 0.99, "RPBE": 1.48, "range": "0.70 eV, 67% of their mean size (0.21 eV without RPBE)"}, "reaction_energy_eV": {"rev-vdW-DF2": -0.41, "r²SCAN+rVV10": -0.48, "optB88-vdW": -0.37, "RPBE": -0.25, "range": "0.23 eV, 61% of their mean size (0.11 eV without RPBE)", "signs": "agree"}, "rates": {"about": "By transition-state theory, at kT/h over the highest in free energy of the top and the two sides, with no tunnelling, diffusion or count of equivalent paths. Where two fragments meet, a constant is per site, and is to be multiplied by both coverages. The adsorbate's atoms vibrate harmonically on a rigid slab, with imaginary modes and those under 50 cm⁻¹ raised to that, which understates the entropy of what is loosely bound.", "°C": [200, 300, 400], "forward": {"rev-vdW-DF2_zero_point_change_to_the_top_eV": -0.01, "rev-vdW-DF2_prefactor_over_the_top_at_300_°C_per_s": "6.3e+11", "log10_rate_constant_per_s": {"rev-vdW-DF2": [2.3, 4.0, 5.1], "r²SCAN+rVV10": [3.5, 5.0, 6.0], "optB88-vdW": [1.3, 3.1, 4.4], "RPBE": [-3.9, -1.2, 0.7], "range": [7.4, 6.2, 5.3], "range_without_RPBE": [2.2, 1.9, 1.6]}}, "backward": {"rev-vdW-DF2_zero_point_change_to_the_top_eV": 0.01, "rev-vdW-DF2_prefactor_over_the_top_at_300_°C_per_s": "2.2e+12", "log10_rate_constant_per_s": {"rev-vdW-DF2": [-1.7, 0.7, 2.4], "r²SCAN+rVV10": [-1.3, 1.1, 2.8], "optB88-vdW": [-2.4, 0.2, 2.0], "RPBE": [-6.3, -3.0, -0.8], "range": [5.0, 4.1, 3.6], "range_without_RPBE": [1.1, 0.9, 0.8]}}}, "in_rev-vdW-DF2": {"apart": {"CHCCCH2CHCO*": "C to 2 Rh (×4); C to 1 Rh; O to 1 Rh", "CHCCCH2CHC*": "C to 3 Rh; C to 1 Rh; C to 2 Rh (×3)", "O*": "O to 2 Rh"}, "along_the_path": {"before": {"eV_against_the_top_on_the_structures_mesh": -0.67, "parting_C10–O11_Å": 1.34, "bonded": "C to 2 Rh (×4); C to 1 Rh; O to 2 Rh"}, "top": {"eV_against_the_top_on_the_structures_mesh": 0.0, "parting_C10–O11_Å": 1.9, "bonded": "C to 2 Rh (×3); C to 1 Rh; C to 3 Rh; O to 2 Rh"}, "after": {"eV_against_the_top_on_the_structures_mesh": -0.47, "parting_C10–O11_Å": 2.98, "bonded": "C to 2 Rh (×3); C to 1 Rh; C to 3 Rh; O to 2 Rh"}}, "at_the_top": {"bonds_to_the_slab_Å": {"C1–Rh(s)": [1.98, 2.08], "C3–Rh(s)": [2.07, 2.23], "C4–Rh(s)": [1.94, 2.34], "C8–Rh(s)": [2.13], "C10–Rh(s)": [1.95, 2.02, 2.25], "O11–Rh(s)": [1.92, 2.02]}, "own_bonds_Å": {"C1–C3": 1.42, "C3–C4": 1.39, "C4–C5": 1.51, "C5–C8": 1.52, "C8–C10": 1.44}, "bader_charge_e": -1.22, "bader_charges_e": {"C1": -0.22, "C3": -0.18, "C4": -0.14, "C5": 0.06, "C8": -0.04, "C10": -0.14, "O11": -0.73}, "work_function_eV": {"clean": 5.15, "with_it": 4.69}, "d_band_centre_of_the_bonded_atoms_when_clean_eV": -1.77, "largest_move_of_a_slab_atom_Å": 0.31, "wavenumbers_cm-1": "443i 203 212 267 278 335 366 377 411 423 443 518 554 565 646 671 735 833 876 933 975 1016 1070 1127 1134 1204 1302 1383 1402 2882 2958 2993 3005", "structure_Å": "C1 0.00 0.00 1.23; H2 -0.02 -0.04 2.33; C3 0.78 0.95 0.52; C4 1.06 2.29 0.79; C5 0.43 3.10 1.89; H6 0.02 2.44 2.68; H7 1.17 3.78 2.35; C8 -0.69 3.90 1.24; H9 -1.24 4.60 1.87; C10 -1.42 3.16 0.24; O11 -2.40 1.83 1.17; Rh(s) -1.79 0.17 0.19; Rh(s) 0.23 -1.54 0.01; Rh(s) -0.36 2.04 -1.06; Rh(s) 1.68 0.30 -1.23; Rh(s) 2.18 2.94 -0.65; Rh(s) -0.01 4.70 -0.62; Rh(s) -2.50 3.71 -1.29; Rh(s) -3.97 2.01 0.07"}}, "run_times": ["a search for a fragment's poses with the learned potential PET-MAD (83 atoms): 771 s on 16 vCPUs (AMD EPYC).", "a search for a step's saddles with the learned potential PET-MAD (83 atoms): 882 s on 16 vCPUs (AMD EPYC).", "rev-vdW-DF2 search for a saddle and its ends in our DFT code, with the learned potential PET-MAD choosing the steps (83 atoms): 944 s on 16 vCPUs (Intel Xeon).", "rev-vdW-DF2 relaxation of a slab in our DFT code (72 atoms): 34 s on 16 vCPUs (AMD EPYC).", "rev-vdW-DF2 single point on a slab in our DFT code, with a search for lower electronic states, 3 runs (72 to 83 atoms): 25 to 389 s each on 16 vCPUs (AMD EPYC).", "r²SCAN+rVV10 single point on a slab in our DFT code, with a search for lower electronic states, 2 runs (72 to 83 atoms): 122 to 186 s each on 16 vCPUs (AMD EPYC).", "optB88-vdW single point on a slab in our DFT code, with a search for lower electronic states, 2 runs (72 to 83 atoms): 38 to 104 s each on 16 vCPUs (AMD EPYC, Intel Xeon).", "RPBE single point on a slab in our DFT code, with a search for lower electronic states, 2 runs (72 to 83 atoms): 29 to 62 s each on 16 vCPUs (AMD EPYC, Intel Xeon).", "searches for saddles and their ends with a learned potential, and not DFT (83 atoms): 19 s on one shared H100.", "rev-vdW-DF2 force constants of an adsorbate by finite differences in our DFT code, 2 runs (83 atoms): 536 to 742 s each on 16 vCPUs (AMD EPYC)."]}